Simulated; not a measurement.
{"formula": "Ba2GeO4", "space_group": "P2_1/c", "property": "point defect", "of": {"defect": "Fe on Ge's site"}, "method": {"name": "r²SCAN supercell at one k-point, searched from several starting structures in PBEsol, relaxed in VASP, given its energies by single points in our DFT code, corrected for its size, and set against HSE06's band edges", "program": "VASP 6.6.1 for the supercells' structures, with our DFT code for their energies, our DFT code for the band edges and the permittivity, and pydefect 0.10.1 for the correction", "known_error": "Twenty-nine levels of Ti to Cu, nearly all in tetrahedral semiconductors, were 0.2 eV from measured ones on average, but both in gaps of over 3.5 eV were 0.8 too high; formation energies were 0.5 eV off for Schottky and Frenkel pairs, nearly all in halides, and a like calculation of neutral oxygen vacancies was 0.8 eV off. All those tests but the oxygen vacancies' had VASP's energies for the supercells, and not our DFT code's. The cells weren't relaxed again in our DFT code, which would usually change the energies only slightly. A capture's relaxation and emission peak are more sensitive to that."}, "notes": ["Charges from +2 to −4 were calculated, in a supercell of 56 atoms whose images lie 9.7 Å apart. There, at one mean-value k-point, away from Γ, VASP relaxed 38 defect structures with PBEsol, and then, with r²SCAN, the best at each charge that the defect held. A relaxation stops, often at its first step in the second functional, once it is predicted to gain under 4 meV more in the first or 8 meV in the second, and that gain is counted. One that runs out of steps may have up to 50 meV left. The size correction (after Kumagai and Oba) uses a static permittivity of 13 to 21 by axis.", "Where Fe has a partly filled d or f shell, its levels are less sure, since r²SCAN misplaces such a shell.", "The remaining notes are on the crystal's structure and ground state.", "The gap in r²SCAN is typically 20 to 30% too narrow, by our tests."], "caution": "Some of these results are doubtful; see the notes after them.", "structure": {"cell": {"a": 6.01, "b": 7.61, "c": 11.832, "beta": 118.13}, "sites": [["Ba", "4e", 0.0355, -0.0012, 0.3028], ["Ba", "4e", 0.3192, 0.658, 0.5793], ["Ge", "4e", 0.336, 0.2209, 0.5805], ["O", "4e", 0.1459, 0.1805, 0.1399], ["O", "4e", 0.231, 0.1826, 0.9269], ["O", "4e", 0.299, 0.5074, 0.073], ["O", "4e", 0.3457, 0.7222, 0.3249]], "relaxed_in": "r²SCAN", "starting_structure": "a calculated one from the Alexandria database"}, "values": {"host_band_gap_eV": 5.83, "stable_charges": [2, 1, 0, -1, -2], "further_charges_may_be_stable": true, "transition_levels": [{"charges": "+2/+1", "above_valence_band_eV": 1.35, "below_conduction_band_eV": 4.47}, {"charges": "+1/0", "above_valence_band_eV": 2.07, "below_conduction_band_eV": 3.76}, {"charges": "0/-1", "above_valence_band_eV": 2.86, "below_conduction_band_eV": 2.97}, {"charges": "-1/-2", "above_valence_band_eV": 5.27, "below_conduction_band_eV": 0.55}], "formation_energy_with_fermi_level_at_valence_band_top_eV": {"+2": -3.36, "+1": -2.01, "0": 0.06, "-1": 2.92, "-2": 8.19}, "formation_energy_with_fermi_level_in_mid_gap_eV": 0.0, "growth_for_these_energies": {"favours_the_defect": "most", "chemical_potentials_from_elements_at_0_K_eV": {"Fe": -2.24, "Ge": -4.17}, "in_equilibrium_with": ["solid Ba₂FeO₄ from the Materials Project"]}, "unpaired_electrons": {"+2": 2, "+1": 3, "0": 4, "-1": 5, "-2": 4}, "capture_of_a_carrier": {"charge_before": 0, "captures": "electron", "zero_phonon_line_eV": 2.97, "relaxation_energy_eV": null, "mean_phonon_energy_meV": null, "huang_rhys_factor": null, "classical_barrier_to_nonradiative_capture_eV": null, "emission_peak_if_radiative_eV": null, "emission_width_at_300_K_eV": null}}, "ground_state": {"method": "r²SCAN", "program": "our DFT code", "energy_above_hull_meV_per_atom": 0, "magnetic_order": "none"}, "notes_on_the_results": {"notes": ["Aligned by the mean electrostatic potential, HSE06's valence-band top lies 0.78 eV below r²SCAN's, and its conduction-band bottom 0.21 eV above r²SCAN's, whose gap is 4.83 eV with the supercell's settings. Unless it is said below, a deep level stays put while those edges move, so its depth changes by that edge's shift.", "The formation energies and levels are from single points in our DFT code with r²SCAN, at the same k-point, on the structures that VASP relaxed: the perfect cell's and the defect's at charges of +2, +1, 0, −1, −2, −3 and −4. The elements' energies are our DFT code's too, as the chemical potentials are. The structures, the spins, the orbitals that decide which states count and the relaxation that follows a capture are VASP's. So are r²SCAN's own gap and band edges above, and the energy by which the perfect crystal traps a carrier, which therefore compares only roughly with the energies here.", "At a charge of −2, with four unpaired electrons and 88% of the atoms' spin on one Fe, it has 4 O at 1.86 to 2.09 Å, where Ge had 4 O at 1.75 to 1.78 Å. At a charge of −3, with five unpaired electrons and 76% of the atoms' spin on one Fe, it has 4 O at 1.85 to 2.11 Å, where Ge had 4 O at 1.75 to 1.78 Å. At a charge of −1, with five unpaired electrons and 81% of the atoms' spin on one Fe, it has 4 O at 1.84 to 1.89 Å, where Ge had 4 O at 1.75 to 1.78 Å. At a charge of 0, with four unpaired electrons and 82% of the atoms' spin on one Fe, it has 4 O at 1.76 to 1.80 Å, where Ge had 4 O at 1.75 to 1.78 Å. At a charge of +1, with three unpaired electrons and 81% of the atoms' spin on one Fe, it has 4 O at 1.70 to 1.73 Å, where Ge had 4 O at 1.75 to 1.78 Å.", "At a charge of 0 the defect can capture an electron from the conduction-band bottom, which frees 2.97 eV. The energy that the atoms then give to phonons is too sensitive to the small forces that were left on the initial structure, so it isn't given, and nor is what follows from it. Any error in HSE06's gap passes into these energies. Transitions within Fe's own d or f shells weren't calculated. The electron is taken from its band's edge, though by this method it first traps itself in this crystal, by 0.62 eV, which would lower the zero-phonon line by as much.", "At a charge of −3, but for the move of the conduction-band bottom to HSE06's, electrons are bound hardly more deeply than in the perfect crystal, if at all, and may lie on the host. So that charge isn't counted. Whether a charge more negative than −2 is stable isn't known, since that turns on an energy that this method can't give.", "These numbers aren't settled, and are only for information. With the Fermi level at the valence-band top, the formation energy came out at 13.93 eV at a charge of −3 and 20.38 eV at −4. Counted from the valence-band top, the runs put the level (−2/−3) at 5.74 eV.", "O₂ is taken as no richer than at 1000 K and 1 bar, and all else is at 0 K. With the Fermi level less than 2.01 eV above the valence-band top, or less than 2.91 eV below the conduction-band bottom, its energy is below zero, so it would form until it had pushed the Fermi level back.", "By this method, the last electron at a charge of −2 is bound hardly more deeply, if at all, than one that traps itself in the perfect crystal, which gains 0.62 eV with its self-interaction avoided. So it may belong or pass to the host, and that charge may not be stable. Its structure at a charge of +2 isn't described here, and may differ by bonds that are broken or made. Only the nearest neighbours are listed, so longer bonds may be left out. HSE06 often makes so wide a gap too narrow, by a few tenths of an eV or, in the widest, by over 2 eV, so levels may lie further from one edge or both than is given, and one just inside the true gap may be missed. The edges' error also passes into the formation energies of charged states, and of those with a shallow or localised carrier."]}, "run_times": {"this_property": ["Our DFT code, r²SCAN single point (28 atoms, 24 k-points): 15 s on 4 vCPUs (AMD EPYC).", "Our DFT code, HSE06 single point with band energies (28 atoms, 12 k-points, bands at 1 k-point): 2.2 min on 16 vCPUs (AMD EPYC).", "Our DFT code, r²SCAN single point with band energies (28 atoms, 40 k-points, bands at 4 k-points): 11 s on 16 vCPUs (AMD EPYC).", "Our DFT code, r²SCAN DFPT Γ-point phonons, permittivity and Born charges with their ground state (28 atoms, 24 k-points, further k-points of its own for the field's response): 2.0 min on 16 vCPUs (AMD EPYC).", "pydefect, finite-size charge corrections, 41 runs: 1 to 3 s each on 4 vCPUs, summing to 82 s.", "Our DFT code, r²SCAN single point, 8 runs (56 atoms, 1 k-point): from 13 s to 2.0 min (spin-polarised, charged cell) on 4 vCPUs (Intel Xeon), summing to 8.8 min.", "Its runs, timed or not, include those on the perfect crystal, and any on an element, but not those behind its hull of competing phases."]}}